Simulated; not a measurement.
{"formula": "ZrS3", "space_group": "Cmcm", "property": "point defect", "of": {"defect": "As on S's site", "site": ["S", "8g", 0.2015, 0.9118, 0.25]}, "method": {"name": "r²SCAN+rVV10 supercell at one k-point, searched from several starting structures in PBEsol, corrected for its size, and set against HSE06's band edges", "program": "VASP 6.6.1, with our DFT code for the band edges and the permittivity, and pydefect 0.10.1 for the correction", "known_error": "Twenty-four acceptors' levels were 0.26 eV from measured ones on average, and mostly too deep; formation energies were 0.5 eV off for Schottky and Frenkel pairs, nearly all in halides, and a like calculation of neutral oxygen vacancies was 0.8 eV off."}, "notes": ["Charges from +3 to −1 were calculated, in a supercell of 48 atoms whose images lie 10.1 Å apart. There, at one mean-value k-point, away from Γ, VASP relaxed 22 defect structures with PBEsol, and then, with r²SCAN+rVV10, the best at each charge that the defect held. A relaxation stops, often at its first step in the second functional, once it is predicted to gain under 4 meV more in the first or 8 meV in the second, and that gain is counted. One that runs out of steps may have up to 50 meV left. The size correction (after Kumagai and Oba) uses a static permittivity of 5.6 to 15.1 by axis. Of two sites it is on the one that is lowest at a charge of −1, by 0.91 eV in PBEsol. Its other charges were started only there, and on another site its levels may differ.", "The remaining notes are on the crystal's structure and ground state.", "The gap in r²SCAN+rVV10 is typically 20 to 30% too narrow, by our tests."], "caution": "The crystal's structure or ground state is in some doubt; see the notes after the results.", "structure": {"cell": {"a": 5.144, "b": 18.237, "c": 3.637}, "sites": [["Zr", "4c", 0, 0.1742, 0.25], ["S", "4c", 0, 0.7233, 0.25], ["S", "8g", 0.2015, 0.9118, 0.25]], "relaxed_in": "r²SCAN+rVV10", "starting_structure": "a calculated one from the Alexandria database"}, "values": {"host_band_gap_eV": 1.82, "stable_charges": [3, 2, 1, 0, -1], "transition_levels": [{"charges": "+3/+2", "above_valence_band_eV": 0.19, "below_conduction_band_eV": 1.63}, {"charges": "+2/+1", "above_valence_band_eV": 0.35, "below_conduction_band_eV": 1.47}, {"charges": "+1/0", "above_valence_band_eV": 0.79, "below_conduction_band_eV": 1.03}, {"charges": "0/-1", "above_valence_band_eV": 1.21, "below_conduction_band_eV": 0.61}], "formation_energy_with_fermi_level_at_valence_band_top_eV": {"+3": -0.02, "+2": 0.17, "+1": 0.52, "0": 1.31, "-1": 2.52}, "formation_energy_with_fermi_level_in_mid_gap_eV": 1.31, "growth_for_these_energies": {"favours_the_defect": "most", "chemical_potentials_from_elements_at_0_K_eV": {"As": 0.0, "S": -0.34}, "in_equilibrium_with": ["elemental As", "solid ZrS₂ from the Materials Project"]}, "unpaired_electrons": {"+3": 0, "+2": 1, "+1": null, "0": 1, "-1": 0}, "capture_of_a_carrier": {"charge_before": -1, "captures": "hole", "zero_phonon_line_eV": 1.21, "relaxation_energy_eV": 0.21, "mean_phonon_energy_meV": 30, "huang_rhys_factor": 7.0, "classical_barrier_to_nonradiative_capture_eV": 1.17, "emission_peak_if_radiative_eV": 1.0, "emission_width_at_300_K_eV": 0.26}}, "ground_state": {"method": "r²SCAN+rVV10", "program": "our DFT code", "energy_above_hull_meV_per_atom": 7, "magnetic_order": "none"}, "notes_on_the_results": {"notes": ["Aligned by the mean electrostatic potential, HSE06's valence-band top lies 0.37 eV below r²SCAN+rVV10's, and its conduction-band bottom 0.19 eV above r²SCAN+rVV10's, whose gap is 1.27 eV with the supercell's settings. Unless it is said below, a deep level stays put while those edges move, so its depth changes by that edge's shift.", "At a charge of −1, it has 1 S at 2.27 Å and 2 Zr at 2.71 Å, where S had 1 S at 2.07 Å and 2 Zr at 2.62 Å. At a charge of 0, with one unpaired electron and 43% of the atoms' spin on one As, it has 1 S at 2.21 Å, where S had 1 S at 2.07 Å. At a charge of +1, it has 2 S at 2.22 to 2.44 Å, where S had 1 S at 2.07 Å, and lies 0.9 Å off the site. At a charge of +2, with one unpaired electron and 50% of the atoms' spin on one As, it has 2 S at 2.19 to 2.40 Å, where S had 1 S at 2.07 Å, and lies 1.1 Å off the site. At a charge of +3, it has 3 S at 2.21 to 2.46 Å, where S had 1 S at 2.07 Å, and lies 1.7 Å off the site, and one S atom has moved 1.0 Å towards the defect's site.", "At a charge of −1 the defect can capture a hole from the valence-band top, which frees 1.21 eV. The atoms then move, by 1.5 amu^½ Å in mass-weighted distance, and give 0.21 eV to phonons, so the emission peaks at 1.00 eV. Of that relaxation, 0.08 eV is the correction for the cell's size, mostly for the ions' polarisation beyond it. The motion and its forces are only those within the cell. By the forces that set off that motion, the phonons' mean energy is 30 meV, and so the Huang–Rhys factor is 7.0. That makes the band 0.19 eV wide at half its height in the cold, and 0.26 eV at 300 K. The two states' parabolas cross 1.2 eV up, which is the classical barrier to capture without light. Any error in HSE06's gap passes into these energies. Stiff modes rule the phonons' mean energy, so the Huang–Rhys factor is a lower bound. In our tests in GaN, this method's emission peaks were 0.15 to 0.9 eV too low.", "The spin isn't settled, since with two unpaired electrons the charge of +1 lies only about 0.15 eV higher than with none. That near the valence-band top, and at so high a charge, (+3/+2) may not lie in the gap at all, given the error of the correction for the cell's size.", "With the Fermi level less than 0.01 eV above the valence-band top its energy is below zero, so it would form until it had pushed the Fermi level back.", "The level (+3/+2) lies inside r²SCAN's own valence band, and would leave the gap if it moved with that edge to HSE06's. The level (+2/+1) lies inside r²SCAN's own valence band, and would leave the gap if it moved with that edge to HSE06's. The charge +2 is stable by only 0.08 eV, which is within this method's error, so it may not be stable at all. Each charge's spin was chosen at a k-point that splits degenerate levels, and in PBEsol unless another came close there, so a higher one may be the true one. Only the nearest neighbours are listed, so longer bonds may be left out.", "The remaining notes are on the crystal's structure and ground state.", "The crystal lies 7 meV per atom above another structure of this formula, one from the Materials Project in space group P2_1/m."]}, "run_times": {"this_property": ["Our DFT code, r²SCAN single point, 2 runs (8 atoms): 4 s (60 k-points) and 17 s (200 k-points) on 4 vCPUs.", "Our DFT code, r²SCAN single point with band energies, 2 runs (8 atoms, 60 k-points): 6 s (bands at 4 k-points) and 22 s (bands at 83 k-points) on 4 vCPUs.", "Our DFT code, HSE06 single point with band energies (8 atoms, 96 k-points, bands at 1 k-point): 38 s on 16 vCPUs (AMD EPYC).", "Our DFT code, r²SCAN single point with band energies (8 atoms, 140 k-points, bands at 4 k-points): 6 s on 4 vCPUs (AMD EPYC).", "Our DFT code, r²SCAN DFPT Γ-point phonons, permittivity and Born charges with their ground state (8 atoms, 120 k-points, further k-points of its own for the field's response): 26 s on 16 vCPUs (AMD EPYC).", "pydefect, finite-size charge corrections, 25 runs: 2 to 3 s each on 4 vCPUs (Intel Xeon), summing to 57 s.", "Its runs, timed or not, include those on the perfect crystal, and any on an element, but not those behind its hull of competing phases."]}}